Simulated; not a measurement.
{"step": "SiHN(CH3)2* → N(CH3)2* + SiH*", "face": "TiSi(210)", "about": "Part of a network of reactions for the thermal atomic layer deposition of TiSi on itself. The slab was cut from the crystal at rev-vdW-DF2's lattice (a = 6.520, b = 3.632, c = 4.994 Å), and is 8.2 Å thick, with its lowest 56% of atoms held and Si outermost. In rev-vdW-DF2 it had the lowest surface energy of 38 endings of 9 low-index faces that aren't polar, each in its smallest cell, at chemical potentials midway between those of the film's equilibria with its two neighbouring solids. In rev-vdW-DF2's tests of this slab with Cl, CO and an adatom, a finer k-mesh than the energies' moved an energy of adsorption by up to 0.005 eV (0.3%), a wider cell (where the site was the same) by 0.006 eV (0.4%), and more held layers by 0.03 eV (1.6%), where the percentages are of those energies' mean size.", "method": "Plane-wave PAW DFT in our DFT code. rev-vdW-DF2 made the structures and vibrations, from starts that learned potentials proposed, and r²SCAN+rVV10, optB88-vdW and RPBE are single points on those structures. optB88-vdW is close kin to rev-vdW-DF2, so their agreement shows little, and RPBE has no dispersion, so it binds large fragments too weakly. A star marks what is adsorbed. Each fragment is alone in its cell on a clean face, where a film that grows is crowded and rough. Energies are electronic, with no zero-point energy unless they say so. The slab is Ti32Si32, with its lowest 36 atoms held, in a cell of 0.97 nm² by 25 Å, with a dipole correction. Its k-mesh is 2×2 shifted for structures and 3×3 shifted for energies, which are extrapolated from a Gaussian smearing of 0.2 eV. Each energy had a search for lower electronic states. rev-vdW-DF2's also tested for a magnet, and the other methods have spin only where it found one. Wavenumbers are with the slab held still, so by the reduced mass the stretch of a bond to one of its atoms is too low, by up to about half where that atom is much the lighter. Reactants and products are each at their lowest found, and apart, from runs that aren't among those timed here. Atoms count as bonded within 1.22 times the sum of their covalent radii plus 0.1 Å, and hollows of different stacking aren't told apart.", "search": "The learned potential PET-MAD began 18 scans and 40 guesses with the bonds half made, and refined the lowest, which it also tried at 24 other places. Another learned potential climbed from 32 copies of the lowest tops. DFT tried 4 of the lowest paths, and a lower one may exist. Moves between sites and conformers are taken to be faster than the step. One calculator jumped between all these structures, which is the likely cause of any warning on its trajectory's energy.", "known_errors": ["Against 15 barriers of small molecules on Ru, Rh, Ir and NiAl, derived from measurements (three are those of functionals that match molecular beams, one of them RPBE), the mean absolute error was 0.41 eV (46% of the mean size) in rev-vdW-DF2, 0.50 (55%) in r²SCAN+rVV10, 0.35 (39%) in optB88-vdW and 0.16 (18%) in RPBE. On average rev-vdW-DF2 put the 7 from the gas 0.56 eV (77%) too low, the 5 splittings on the surface 0.29 eV (31%) too low and the 3 recombinations 0.28 eV (22%) too high. In rev-vdW-DF2, 29 differences between them of over 0.2 eV (0.87 on average) were 58% off, and 86% had the right sign. So rev-vdW-DF2 missed our pass mark (0.2 eV and 25%, with differences under 50% off and 85% right in sign). RPBE met it. Trends between faces are barely tested. No measured case had a halogen, a precursor or a large ligand, or was on Mo or a silicide.", "A random 162 steps were searched again on PET-MAD alone, about three times as hard and from another seed. In rev-vdW-DF2 its top was over 0.1 eV lower (about 14% of a typical barrier) in 24, and that much higher in 11. Only 10 of the lower ones were converged saddles that lead to the products, and those were at most 0.5 eV lower.", "As a test of the program alone, VASP made r²SCAN+rVV10 single points on the same structures for 1099 steps of smaller fragments without spin. Its barriers differed from our DFT code's by a mean 0.004 eV (0.6% of their mean size), and by at most 0.03."], "outcome": "The top is a saddle that was converged on DFT's forces, with a negative curvature along its mode. DFT relaxations from its two sides gave the structures before and after it. Those could stop at 0.05 eV/Å, so either may be a shelf and no true minimum.", "top_above_the_reactants_eV": {"rev-vdW-DF2": 0.96, "r²SCAN+rVV10": 1.08, "optB88-vdW": 0.98, "RPBE": 0.92, "range": "0.16 eV, 16% of their mean size (0.12 eV without RPBE)"}, "reaction_energy_eV": {"rev-vdW-DF2": 0.56, "r²SCAN+rVV10": 0.66, "optB88-vdW": 0.59, "RPBE": 0.62, "range": "0.10 eV, 16% of their mean size (0.10 eV without RPBE)", "signs": "agree"}, "rates": {"about": "By transition-state theory, at kT/h over the highest in free energy of the top and the two sides, with no tunnelling, diffusion or count of equivalent paths. Where two fragments meet, a constant is per site, and is to be multiplied by both coverages. The adsorbate's atoms vibrate harmonically on a rigid slab, with imaginary modes and those under 50 cm⁻¹ raised to that, which understates the entropy of what is loosely bound.", "°C": [200, 300, 400], "forward": {"rev-vdW-DF2_zero_point_change_to_the_top_eV": -0.07, "rev-vdW-DF2_prefactor_over_the_top_at_300_°C_per_s": "4.7e+13", "log10_rate_constant_per_s": {"rev-vdW-DF2": [4.2, 5.9, 7.1], "r²SCAN+rVV10": [2.9, 4.8, 6.2], "optB88-vdW": [4.0, 5.7, 7.0], "RPBE": [4.5, 6.2, 7.4], "range": [1.6, 1.4, 1.2], "range_without_RPBE": [1.3, 1.1, 0.9]}}, "backward": {"rev-vdW-DF2_zero_point_change_to_the_top_eV": -0.04, "rev-vdW-DF2_prefactor_over_the_top_at_300_°C_per_s": "2.7e+13", "log10_rate_constant_per_s": {"rev-vdW-DF2": [9.6, 10.3, 10.8], "r²SCAN+rVV10": [9.3, 10.0, 10.6], "optB88-vdW": [9.7, 10.4, 10.9], "RPBE": [10.6, 11.1, 11.5], "range": [1.3, 1.1, 0.9], "range_without_RPBE": [0.4, 0.4, 0.3]}}}, "in_rev-vdW-DF2": {"apart": {"SiHN(CH3)2*": "N to 1 Ti; Si to 1 Si and 2 Ti", "N(CH3)2*": "N to 1 Si and 1 Ti", "SiH*": "Si to 1 Si and 2 Ti; H to 1 Ti"}, "along_the_path": {"before": {"eV_against_the_top_on_the_structures_mesh": -0.64, "parting_N5–Si10_Å": 1.86, "bonded": "N to 1 Ti; Si to 1 Si and 2 Ti"}, "top": {"eV_against_the_top_on_the_structures_mesh": 0.0, "parting_N5–Si10_Å": 2.92, "bonded": "N to 1 Ti; Si to 2 Si and 3 Ti"}, "after": {"eV_against_the_top_on_the_structures_mesh": -0.1, "parting_N5–Si10_Å": 3.64, "bonded": "N to 1 Ti; Si to 2 Si and 2 Ti"}}, "at_the_top": {"bonds_to_the_slab_Å": {"N5–Ti(s)": [1.97], "Si10–Ti(s)": [2.36, 2.81, 3.11], "Si10–Si(s)": [2.5, 2.82]}, "own_bonds_Å": {"C1–N5": 1.46, "N5–C6": 1.46, "Si10–H11": 1.5}, "bader_charge_e": -0.7, "bader_charges_e": {"C1": 0.31, "N5": -1.09, "C6": 0.33, "Si10": 0.35}, "work_function_eV": {"clean": 4.59, "with_it": 4.08}, "d_band_centre_of_the_bonded_atoms_when_clean_eV": 1.03, "largest_move_of_a_slab_atom_Å": 0.44, "wavenumbers_cm-1": "102i 48 73 113 150 183 196 214 274 320 329 343 498 544 922 1018 1046 1095 1111 1207 1376 1398 1407 1421 1426 1440 2092 2861 2870 2907 2912 2973 3013", "structure_Å": "C1 0.00 0.00 2.92; H2 0.99 0.05 2.44; H3 -0.07 0.83 3.65; H4 -0.07 -0.95 3.48; N5 -1.08 0.09 1.93; C6 -2.36 -0.02 2.61; H7 -2.49 -1.04 3.04; H8 -2.44 0.71 3.43; H9 -3.20 0.16 1.91; Si10 -1.13 2.89 1.14; H11 -1.80 2.90 2.48; Ti(s) -0.63 0.04 0.02; Si(s) -2.25 1.83 -0.82; Ti(s) 0.14 3.06 -0.85; Ti(s) -2.87 4.43 -0.45; Si(s) -0.56 5.43 0.04"}}, "run_times": ["a search for a fragment's poses with the learned potential PET-MAD (75 atoms): 364 s on 16 vCPUs (AMD EPYC).", "a search for a step's saddles with the learned potential PET-MAD (75 atoms): 461 s on 16 vCPUs (AMD EPYC).", "rev-vdW-DF2 search for a saddle and its ends in our DFT code, with the learned potential PET-MAD choosing the steps, 2 runs (75 atoms): 377 to 510 s each on 16 vCPUs (AMD EPYC, Intel Xeon).", "rev-vdW-DF2 relaxation of a slab in our DFT code (64 atoms): 52 s on 16 vCPUs (Intel Xeon).", "rev-vdW-DF2 single point on a slab in our DFT code, with a search for lower electronic states, 3 runs (64 to 75 atoms): 60 to 250 s each on 16 vCPUs (AMD EPYC, Intel Xeon).", "r²SCAN+rVV10 single point on a slab in our DFT code, with a search for lower electronic states, 2 runs (64 to 75 atoms): 149 to 346 s each on 16 vCPUs (Intel Xeon).", "optB88-vdW single point on a slab in our DFT code, with a search for lower electronic states, 2 runs (64 to 75 atoms): 40 to 72 s each on 16 vCPUs (Intel Xeon).", "RPBE single point on a slab in our DFT code, with a search for lower electronic states, 2 runs (64 to 75 atoms): 32 to 36 s each on 16 vCPUs (Intel Xeon).", "searches for saddles and their ends with a learned potential, and not DFT (75 atoms): 27 s on one shared H100.", "rev-vdW-DF2 force constants of an adsorbate by finite differences in our DFT code, 2 runs (75 atoms): 400 to 1,114 s each on 16 vCPUs (AMD EPYC, Intel Xeon)."]}